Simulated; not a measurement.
{"material": "amorphous Hf₀.₆Sc₀.₄O₁.₃₁N₀.₃₃ on 4H-SiC", "family": "amorphous insulators on GaN and silicon carbide", "design": {"channel": "4H-SiC", "host": "Hf", "guest": "Sc", "share": 0.4, "nitrogen": 0.2}, "what": "one periodic stack of amorphous Hf₀.₆Sc₀.₄O₁.₃₁N₀.₃₃ and 4H-SiC(0001), with two interfaces", "formula": "Hf23Sc15C120H24N15O58Si120", "method": "Quenched from the melt with the learned potential PET-MAD, and partly relaxed in r²SCAN with the channel's inner planes held. The barriers use this stack's line-up, HSE06 edges for the channel, and dielectric-dependent PBE0 edges for the vibrating glass. The channel is two mirrored halves, whose backs are capped with hydrogen and face each other across a gap.", "check_against_measurements": {"summary": "Barriers for holes were compared with 18 photoemission values from three groups, mostly of simple oxides on GaN. A change of insulator within one group's values was 0.63 eV off, against 1.03 eV for predicting no change, but among the metal oxides alone it was hardly better than predicting no change. Barriers for electrons failed the same check (1.6 eV off, no better than no change), and oxynitrides, the interface's own dipole and the other properties are unchecked.", "properties": {"barrier for holes": {"bar": "missed, with an error in a change of 0.63 eV, where 0.5 was allowed and predicting no change gives 1.03", "least_change_taken_as_resolved": "0.65 eV"}}, "failed": {"barrier for electrons": "an error in a change of 1.63 eV, against a bar of 0.50 and 1.60 for predicting no change"}}, "known_limit": "Against 12 measured cases on GaN and SiC, ten of this method's conduction edges were within about 0.8 eV, as often high as low. MgO's was about 3 eV too low, and that of an oxide of Al and Ti 1.5 eV too high. So a change in the barrier for electrons between insulators was no better than predicting none.", "caveats": ["By our own rule, a cell is partly crystallised if its cations' strongest Bragg peak is over half a perfect crystal's. Glassy ones have 0.15 to 0.4 of it, and some lie between.", "The hybrid's gaps of these glasses can miss those of real films by about 2 eV either way. Silica's is 9.9 eV against a measured 8.9 (Afanas'ev and Stesmans, 2000), and MgO's barriers on GaN are 2.3 eV for holes and 0.1 for electrons, against a measured 1.2 and 2.8 (Supardan and colleagues, 2019)."], "against_photoemission": "This very pair wasn't compared. In the check's HfO₂ on 4H-SiC, the insulator's conduction edge over the channel's valence edge is 0.23 eV above one group's measured value, and the barrier for holes is 0.57 eV above one group's measured value. Nitrogen moves the valence edge, and this design may miss by another amount.", "quench_ps": 13.8, "partly_crystallised": false, "strongest_bragg_peak_of_the_cations": 0.41, "barriers_ev": {"electrons": 0.358, "holes": 1.086}, "r2scan_gap_at_one_k_point_ev": 1.776, "largest_force_left_ev_angstrom": 0.082, "structure_from_learned_potential": {"lattice_angstrom": [[9.228, 5.328, 0.0], [-9.228, 5.328, 0.0], [0.0, 0.0, 43.695]], "sites_fractional": [["Si", 0.0022, 0.504, 0.6285], ["Si", 0.1702, 0.8383, 0.6284], ["Si", 0.001, 0.0042, 0.6255], ["Si", 0.1731, 0.3413, 0.6269], ["Si", 0.336, 0.6744, 0.6274], ["Si", 0.3362, 0.1722, 0.6271], ["Si", 0.5052, 0.5142, 0.6277], ["Si", 0.6717, 0.8455, 0.6258], ["Si", 0.5045, 0.0072, 0.6286], ["Si", 0.6675, 0.3395, 0.6278], ["Si", 0.8348, 0.6707, 0.6272], ["Si", 0.8443, 0.1741, 0.6275], ["C", 0.168, 0.6718, 0.6132], ["C", 0.3365, 0.005, 0.6137], ["C", 0.17, 0.1715, 0.6128], ["C", 0.3377, 0.5079, 0.6131], ["C", 0.5017, 0.8405, 0.6128], ["C", 0.5017, 0.3415, 0.6137], ["C", 0.6709, 0.6753, 0.6128], ["C", 0.838, 0.0074, 0.6113], ["C", 0.6724, 0.1731, 0.6145], ["C", 0.8343, 0.5033, 0.6132], ["C", 0.0031, 0.8368, 0.6133], ["C", 0.006, 0.3402, 0.6128], ["Si", 0.1668, 0.6676, 0.57], ["Si", 0.3337, 0.0003, 0.57], ["Si", 0.1673, 0.1676, 0.5695], ["Si", 0.334, 0.5014, 0.5697], ["Si", 0.4998, 0.8347, 0.5697], ["Si", 0.5003, 0.335, 0.5699], ["Si", 0.6672, 0.6678, 0.5695], ["Si", 0.834, 0.0013, 0.5689], ["Si", 0.6678, 0.1678, 0.5703], ["Si", 0.8333, 0.5002, 0.5699], ["Si", 0.0006, 0.8334, 0.5697], ["Si", 0.0009, 0.3345, 0.5697], ["C", 0.1667, 0.5, 0.5553], ["C", 0.3333, 0.8333, 0.5553], ["C", 0.1667, 1.0, 0.5553], ["C", 0.3333, 0.3333, 0.5553], ["C", 0.5, 0.6667, 0.5553], ["C", 0.5, 0.1667, 0.5553], ["C", 0.6667, 0.5, 0.5553], ["C", 0.8333, 0.8333, 0.5553], ["C", 0.6667, 1.0, 0.5553], ["C", 0.8333, 0.3333, 0.5553], ["C", 0.0, 0.6667, 0.5553], ["C", 0.0, 0.1667, 0.5553], ["Si", 0.1667, 0.5, 0.5119], ["Si", 0.3333, 0.8333, 0.5119], ["Si", 0.1667, 1.0, 0.5119], ["Si", 0.3333, 0.3333, 0.5119], ["Si", 0.5, 0.6667, 0.5119], ["Si", 0.5, 0.1667, 0.5119], ["Si", 0.6667, 0.5, 0.5119], ["Si", 0.8333, 0.8333, 0.5119], ["Si", 0.6667, 1.0, 0.5119], ["Si", 0.8333, 0.3333, 0.5119], ["Si", 0.0, 0.6667, 0.5119], ["Si", 0.0, 0.1667, 0.5119], ["C", 0.1667, 0.6667, 0.4975], ["C", 0.3333, 0.0, 0.4975], ["C", 0.1667, 0.1667, 0.4975], ["C", 0.3333, 0.5, 0.4975], ["C", 0.5, 0.8333, 0.4975], ["C", 0.5, 0.3333, 0.4975], ["C", 0.6667, 0.6667, 0.4975], ["C", 0.8333, 0.0, 0.4975], ["C", 0.6667, 0.1667, 0.4975], ["C", 0.8333, 0.5, 0.4975], ["C", 0.0, 0.8333, 0.4975], ["C", 0.0, 0.3333, 0.4975], ["Si", 0.1667, 0.6667, 0.4543], ["Si", 0.3333, 0.0, 0.4543], ["Si", 0.1667, 0.1667, 0.4543], ["Si", 0.3333, 0.5, 0.4543], ["Si", 0.5, 0.8333, 0.4543], ["Si", 0.5, 0.3333, 0.4543], ["Si", 0.6667, 0.6667, 0.4543], ["Si", 0.8333, 0.0, 0.4543], ["Si", 0.6667, 0.1667, 0.4543], ["Si", 0.8333, 0.5, 0.4543], ["Si", 0.0, 0.8333, 0.4543], ["Si", 0.0, 0.3333, 0.4543], ["C", 1.0, 0.5, 0.44], ["C", 0.1667, 0.8333, 0.44], ["C", 0.0, 0.0, 0.44], ["C", 0.1667, 0.3333, 0.44], ["C", 0.3333, 0.6667, 0.44], ["C", 0.3333, 0.1667, 0.44], ["C", 0.5, 0.5, 0.44], ["C", 0.6667, 0.8333, 0.44], ["C", 0.5, 1.0, 0.44], ["C", 0.6667, 0.3333, 0.44], ["C", 0.8333, 0.6667, 0.44], ["C", 0.8333, 0.1667, 0.44], ["Si", 1.0, 0.5, 0.3967], ["Si", 0.1667, 0.8333, 0.3967], ["Si", 0.0, 0.0, 0.3967], ["Si", 0.1667, 0.3333, 0.3967], ["Si", 0.3333, 0.6667, 0.3967], ["Si", 0.3333, 0.1667, 0.3967], ["Si", 0.5, 0.5, 0.3967], ["Si", 0.6667, 0.8333, 0.3967], ["Si", 0.5, 1.0, 0.3967], ["Si", 0.6667, 0.3333, 0.3967], ["Si", 0.8333, 0.6667, 0.3967], ["Si", 0.8333, 0.1667, 0.3967], ["C", 0.1667, 0.6667, 0.3822], ["C", 0.3333, 0.0, 0.3822], ["C", 0.1667, 0.1667, 0.3822], ["C", 0.3333, 0.5, 0.3822], ["C", 0.5, 0.8333, 0.3822], ["C", 0.5, 0.3333, 0.3822], ["C", 0.6667, 0.6667, 0.3822], ["C", 0.8333, 0.0, 0.3822], ["C", 0.6667, 0.1667, 0.3822], ["C", 0.8333, 0.5, 0.3822], ["C", 0.0, 0.8333, 0.3822], ["C", 0.0, 0.3333, 0.3822], ["H", 0.1667, 0.6667, 0.3578], ["H", 0.3333, 0.0, 0.3578], ["H", 0.1667, 0.1667, 0.3578], ["H", 0.3333, 0.5, 0.3578], ["H", 0.5, 0.8333, 0.3578], ["H", 0.5, 0.3333, 0.3578], ["H", 0.6667, 0.6667, 0.3578], ["H", 0.8333, 0.0, 0.3578], ["H", 0.6667, 0.1667, 0.3578], ["H", 0.8333, 0.5, 0.3578], ["H", 0.0, 0.8333, 0.3578], ["H", 0.0, 0.3333, 0.3578], ["Si", 0.9962, 0.4966, 0.0083], ["Si", 0.1656, 0.8325, 0.9986], ["Si", 0.9939, 0.9962, 0.9976], ["Si", 0.1653, 0.3298, 0.0015], ["Si", 0.3302, 0.6623, 0.0016], ["Si", 0.3252, 0.1589, 0.997], ["Si", 0.494, 0.4941, 0.9991], ["Si", 0.6607, 0.8297, 0.9994], ["Si", 0.4972, 0.9986, 0.0002], ["Si", 0.6605, 0.3246, 0.9996], ["Si", 0.8248, 0.6601, 0.0001], ["Si", 0.8266, 0.1621, 0.9991], ["C", 0.1633, 0.6649, 0.0144], ["C", 0.3294, 0.9968, 0.0141], ["C", 0.162, 0.1619, 0.0138], ["C", 0.3297, 0.4969, 0.0153], ["C", 0.495, 0.8301, 0.0146], ["C", 0.4949, 0.3266, 0.0132], ["C", 0.6612, 0.6626, 0.0146], ["C", 0.8295, 0.9982, 0.0137], ["C", 0.6645, 0.1635, 0.0148], ["C", 0.828, 0.4946, 0.0142], ["C", 0.9962, 0.8289, 0.0128], ["C", 0.9957, 0.3288, 0.0143], ["Si", 0.1669, 0.6677, 0.0585], ["Si", 0.3325, 0.0002, 0.0571], ["Si", 0.1664, 0.1654, 0.0571], ["Si", 0.3337, 0.4996, 0.058], ["Si", 0.4997, 0.8329, 0.0576], ["Si", 0.4984, 0.3313, 0.0568], ["Si", 0.6657, 0.6664, 0.0574], ["Si", 0.8326, 0.9995, 0.057], ["Si", 0.6658, 0.1656, 0.0577], ["Si", 0.8316, 0.4992, 0.0585], ["Si", 0.9995, 0.8336, 0.0568], ["Si", 0.999, 0.3316, 0.0585], ["C", 0.1667, 0.5, 0.0719], ["C", 0.3333, 0.8333, 0.0719], ["C", 0.1667, 1.0, 0.0719], ["C", 0.3333, 0.3333, 0.0719], ["C", 0.5, 0.6667, 0.0719], ["C", 0.5, 0.1667, 0.0719], ["C", 0.6667, 0.5, 0.0719], ["C", 0.8333, 0.8333, 0.0719], ["C", 0.6667, 1.0, 0.0719], ["C", 0.8333, 0.3333, 0.0719], ["C", 0.0, 0.6667, 0.0719], ["C", 0.0, 0.1667, 0.0719], ["Si", 0.1667, 0.5, 0.1152], ["Si", 0.3333, 0.8333, 0.1152], ["Si", 0.1667, 1.0, 0.1152], ["Si", 0.3333, 0.3333, 0.1152], ["Si", 0.5, 0.6667, 0.1152], ["Si", 0.5, 0.1667, 0.1152], ["Si", 0.6667, 0.5, 0.1152], ["Si", 0.8333, 0.8333, 0.1152], ["Si", 0.6667, 1.0, 0.1152], ["Si", 0.8333, 0.3333, 0.1152], ["Si", 0.0, 0.6667, 0.1152], ["Si", 0.0, 0.1667, 0.1152], ["C", 0.1667, 0.6667, 0.1297], ["C", 0.3333, 0.0, 0.1297], ["C", 0.1667, 0.1667, 0.1297], ["C", 0.3333, 0.5, 0.1297], ["C", 0.5, 0.8333, 0.1297], ["C", 0.5, 0.3333, 0.1297], ["C", 0.6667, 0.6667, 0.1297], ["C", 0.8333, 0.0, 0.1297], ["C", 0.6667, 0.1667, 0.1297], ["C", 0.8333, 0.5, 0.1297], ["C", 0.0, 0.8333, 0.1297], ["C", 0.0, 0.3333, 0.1297], ["Si", 0.1667, 0.6667, 0.1729], ["Si", 0.3333, 0.0, 0.1729], ["Si", 0.1667, 0.1667, 0.1729], ["Si", 0.3333, 0.5, 0.1729], ["Si", 0.5, 0.8333, 0.1729], ["Si", 0.5, 0.3333, 0.1729], ["Si", 0.6667, 0.6667, 0.1729], ["Si", 0.8333, 0.0, 0.1729], ["Si", 0.6667, 0.1667, 0.1729], ["Si", 0.8333, 0.5, 0.1729], ["Si", 0.0, 0.8333, 0.1729], ["Si", 0.0, 0.3333, 0.1729], ["C", 1.0, 0.5, 0.1872], ["C", 0.1667, 0.8333, 0.1872], ["C", 0.0, 0.0, 0.1872], ["C", 0.1667, 0.3333, 0.1872], ["C", 0.3333, 0.6667, 0.1872], ["C", 0.3333, 0.1667, 0.1872], ["C", 0.5, 0.5, 0.1872], ["C", 0.6667, 0.8333, 0.1872], ["C", 0.5, 1.0, 0.1872], ["C", 0.6667, 0.3333, 0.1872], ["C", 0.8333, 0.6667, 0.1872], ["C", 0.8333, 0.1667, 0.1872], ["Si", 1.0, 0.5, 0.2305], ["Si", 0.1667, 0.8333, 0.2305], ["Si", 0.0, 0.0, 0.2305], ["Si", 0.1667, 0.3333, 0.2305], ["Si", 0.3333, 0.6667, 0.2305], ["Si", 0.3333, 0.1667, 0.2305], ["Si", 0.5, 0.5, 0.2305], ["Si", 0.6667, 0.8333, 0.2305], ["Si", 0.5, 1.0, 0.2305], ["Si", 0.6667, 0.3333, 0.2305], ["Si", 0.8333, 0.6667, 0.2305], ["Si", 0.8333, 0.1667, 0.2305], ["C", 0.1667, 0.6667, 0.2449], ["C", 0.3333, 0.0, 0.2449], ["C", 0.1667, 0.1667, 0.2449], ["C", 0.3333, 0.5, 0.2449], ["C", 0.5, 0.8333, 0.2449], ["C", 0.5, 0.3333, 0.2449], ["C", 0.6667, 0.6667, 0.2449], ["C", 0.8333, 0.0, 0.2449], ["C", 0.6667, 0.1667, 0.2449], ["C", 0.8333, 0.5, 0.2449], ["C", 0.0, 0.8333, 0.2449], ["C", 0.0, 0.3333, 0.2449], ["H", 0.1667, 0.6667, 0.2694], ["H", 0.3333, 0.0, 0.2694], ["H", 0.1667, 0.1667, 0.2694], ["H", 0.3333, 0.5, 0.2694], ["H", 0.5, 0.8333, 0.2694], ["H", 0.5, 0.3333, 0.2694], ["H", 0.6667, 0.6667, 0.2694], ["H", 0.8333, 0.0, 0.2694], ["H", 0.6667, 0.1667, 0.2694], ["H", 0.8333, 0.5, 0.2694], ["H", 0.0, 0.8333, 0.2694], ["H", 0.0, 0.3333, 0.2694], ["Sc", 0.0072, 0.1926, 0.9328], ["Sc", 0.3885, 0.9296, 0.8673], ["O", 0.6557, 0.3469, 0.6661], ["O", 0.5169, 0.5258, 0.773], ["Sc", 0.7178, 0.1951, 0.8074], ["O", 0.5134, 0.5333, 0.666], ["O", 0.2307, 0.9303, 0.838], ["O", 0.1238, 0.6612, 0.7982], ["Hf", 0.6539, 0.1491, 0.9306], ["Sc", 0.4728, 0.8758, 0.7453], ["Sc", 0.6105, 0.311, 0.8645], ["O", 0.1256, 0.0352, 0.7121], ["Sc", 0.6023, 0.2806, 0.7469], ["Hf", 0.8696, 0.0311, 0.8654], ["Hf", 0.1234, 0.735, 0.7545], ["N", 0.987, 0.9912, 0.9584], ["N", 0.566, 0.2861, 0.7952], ["O", 0.5293, 0.103, 0.8425], ["Sc", 0.4932, 0.3626, 0.6887], ["O", 0.2887, 0.8387, 0.7222], ["O", 0.1763, 0.8434, 0.667], ["O", 0.6598, 0.8297, 0.9625], ["O", 0.7183, 0.8187, 0.867], ["N", 0.278, 0.2384, 0.7968], ["Hf", 0.7355, 0.6491, 0.7562], ["O", 0.5606, 0.249, 0.9075], ["O", 0.748, 0.042, 0.8329], ["O", 0.5844, 0.0025, 0.7837], ["O", 0.8406, 0.1632, 0.8989], ["N", 0.1047, 0.1154, 0.9004], ["O", 0.6673, 0.3208, 0.9621], ["O", 0.9294, 0.7082, 0.8385], ["Hf", 0.9643, 0.3882, 0.8796], ["O", 0.6569, 0.4767, 0.7242], ["O", 0.0401, 0.2591, 0.8496], ["O", 0.7146, 0.8072, 0.7848], ["O", 0.8658, 0.1734, 0.6649], ["N", 0.4749, 0.4808, 0.9608], ["O", 0.2634, 0.8985, 0.9051], ["Hf", 0.215, 0.1239, 0.7539], ["O", 0.8101, 0.3447, 0.8409], ["Sc", 0.6103, 0.7392, 0.6966], ["Hf", 0.2605, 0.6012, 0.82], ["Hf", 0.3147, 0.5175, 0.7534], ["N", 0.0155, 0.0207, 0.7756], ["N", 0.14, 0.5458, 0.7371], ["O", 0.0827, 0.5469, 0.8487], ["Sc", 0.8365, 0.5011, 0.6928], ["N", 0.0014, 0.5062, 0.6673], ["O", 0.3333, 0.6781, 0.6647], ["O", 0.4148, 0.6852, 0.909], ["Sc", 0.6033, 0.4372, 0.9335], ["O", 0.4089, 0.4324, 0.8999], ["O", 0.5346, 0.0851, 0.7258], ["Hf", 0.8345, 0.6495, 0.8805], ["N", 0.133, 0.3926, 0.9053], ["O", 0.4357, 0.7725, 0.8473], ["O", 0.8885, 0.1837, 0.7816], ["Hf", 0.9289, 0.5406, 0.8165], ["Sc", 0.8274, 0.977, 0.7527], ["Hf", 0.0627, 0.1781, 0.6925], ["Sc", 0.3565, 0.0277, 0.6961], ["O", 0.0076, 0.015, 0.8359], ["N", 0.235, 0.9578, 0.7763], ["O", 0.5348, 0.9736, 0.9032], ["O", 0.6684, 0.6304, 0.9084], ["N", 0.3976, 0.7096, 0.7846], ["O", 0.8332, 0.6693, 0.665], ["Hf", 0.2251, 0.2919, 0.8756], ["N", 0.7969, 0.7972, 0.7241], ["O", 0.7932, 0.3187, 0.721], ["O", 0.1824, 0.8317, 0.9612], ["O", 0.2996, 0.1352, 0.9601], ["O", 0.9213, 0.6982, 0.7804], ["Hf", 0.9594, 0.3475, 0.7484], ["O", 0.4367, 0.6648, 0.7236], ["O", 0.8305, 0.1759, 0.9611], ["O", 0.1807, 0.3375, 0.6645], ["Hf", 0.478, 0.4141, 0.8125], ["N", 0.8358, 0.4719, 0.8945], ["Sc", 0.9701, 0.8333, 0.6946], ["O", 0.997, 0.0047, 0.6631], ["Hf", 0.1701, 0.6501, 0.6924], ["O", 0.6332, 0.5158, 0.8502], ["O", 0.8023, 0.6367, 0.9632], ["O", 0.4071, 0.2234, 0.7254], ["Hf", 0.3734, 0.1048, 0.8128], ["O", 0.3162, 0.6572, 0.9637], ["Hf", 0.0632, 0.1952, 0.8049], ["Sc", 0.8022, 0.7963, 0.9401], ["O", 0.958, 0.8138, 0.9084], ["O", 0.5092, 0.022, 0.6666], ["Hf", 0.319, 0.4955, 0.9355], ["O", 0.1574, 0.3364, 0.9642], ["N", 0.991, 0.6783, 0.7179], ["O", 0.1597, 0.4189, 0.7921], ["O", 0.1954, 0.308, 0.7331], ["Hf", 0.3723, 0.8397, 0.9342], ["Hf", 0.5205, 0.6383, 0.8765], ["Hf", 0.1459, 0.9838, 0.9293], ["O", 0.3893, 0.2504, 0.8503], ["Hf", 0.5858, 0.8523, 0.8099], ["O", 0.9115, 0.1591, 0.7224], ["Hf", 0.0506, 0.8857, 0.8088], ["Sc", 0.702, 0.1063, 0.697], ["N", 0.5067, 0.0052, 0.9614], ["O", 0.3702, 0.5024, 0.8417], ["O", 0.8512, 0.4031, 0.7794], ["O", 0.6511, 0.9293, 0.7221], ["O", 0.3461, 0.1775, 0.6653], ["O", 0.6762, 0.8673, 0.6624]]}, "structure_after_r2scan": {"lattice_angstrom": [[9.228, 5.328, 0.0], [-9.228, 5.328, 0.0], [0.0, 0.0, 43.695]], "sites_fractional": [["Si", 0.0027, 0.5017, 0.6278], ["Si", 0.1705, 0.8358, 0.6282], ["Si", 0.0003, 0.0028, 0.6262], ["Si", 0.1702, 0.3379, 0.6268], ["Si", 0.3367, 0.6719, 0.6267], ["Si", 0.335, 0.1706, 0.6274], ["Si", 0.5041, 0.5106, 0.6276], ["Si", 0.6709, 0.8435, 0.626], ["Si", 0.5042, 0.0054, 0.628], ["Si", 0.6667, 0.3369, 0.6272], ["Si", 0.8342, 0.6685, 0.6273], ["Si", 0.8401, 0.1725, 0.6265], ["C", 0.1687, 0.6704, 0.6128], ["C", 0.3359, 0.0037, 0.6138], ["C", 0.1689, 0.1694, 0.6129], ["C", 0.3365, 0.5046, 0.613], ["C", 0.5019, 0.8389, 0.6126], ["C", 0.5009, 0.3391, 0.6136], ["C", 0.6702, 0.6734, 0.613], ["C", 0.8374, 0.0053, 0.6115], ["C", 0.6697, 0.1713, 0.6134], ["C", 0.8341, 0.5019, 0.6132], ["C", 0.0027, 0.8354, 0.6137], ["C", 0.0047, 0.3379, 0.6123], ["Si", 0.1668, 0.6673, 0.5698], ["Si", 0.3336, 0.0002, 0.57], ["Si", 0.1669, 0.167, 0.5696], ["Si", 0.3338, 0.5006, 0.5697], ["Si", 0.5, 0.8345, 0.5696], ["Si", 0.4999, 0.3345, 0.5699], ["Si", 0.6671, 0.6676, 0.5697], ["Si", 0.8341, 0.0009, 0.5691], ["Si", 0.6671, 0.1674, 0.5699], ["Si", 0.8334, 0.5, 0.5699], ["Si", 0.0005, 0.8332, 0.5699], ["Si", 0.0009, 0.3342, 0.5695], ["C", 0.1667, 0.5, 0.5553], ["C", 0.3333, 0.8333, 0.5553], ["C", 0.1667, 1.0, 0.5553], ["C", 0.3333, 0.3333, 0.5553], ["C", 0.5, 0.6667, 0.5553], ["C", 0.5, 0.1667, 0.5553], ["C", 0.6667, 0.5, 0.5553], ["C", 0.8333, 0.8333, 0.5553], ["C", 0.6667, 1.0, 0.5553], ["C", 0.8333, 0.3333, 0.5553], ["C", 0.0, 0.6667, 0.5553], ["C", 0.0, 0.1667, 0.5553], ["Si", 0.1667, 0.5, 0.5119], ["Si", 0.3333, 0.8333, 0.5119], ["Si", 0.1667, 1.0, 0.5119], ["Si", 0.3333, 0.3333, 0.5119], ["Si", 0.5, 0.6667, 0.5119], ["Si", 0.5, 0.1667, 0.5119], ["Si", 0.6667, 0.5, 0.5119], ["Si", 0.8333, 0.8333, 0.5119], ["Si", 0.6667, 1.0, 0.5119], ["Si", 0.8333, 0.3333, 0.5119], ["Si", 0.0, 0.6667, 0.5119], ["Si", 0.0, 0.1667, 0.5119], ["C", 0.1667, 0.6667, 0.4975], ["C", 0.3333, 0.0, 0.4975], ["C", 0.1667, 0.1667, 0.4975], ["C", 0.3333, 0.5, 0.4975], ["C", 0.5, 0.8333, 0.4975], ["C", 0.5, 0.3333, 0.4975], ["C", 0.6667, 0.6667, 0.4975], ["C", 0.8333, 0.0, 0.4975], ["C", 0.6667, 0.1667, 0.4975], ["C", 0.8333, 0.5, 0.4975], ["C", 0.0, 0.8333, 0.4975], ["C", 0.0, 0.3333, 0.4975], ["Si", 0.1667, 0.6667, 0.4543], ["Si", 0.3333, 0.0, 0.4543], ["Si", 0.1667, 0.1667, 0.4543], ["Si", 0.3333, 0.5, 0.4543], ["Si", 0.5, 0.8333, 0.4543], ["Si", 0.5, 0.3333, 0.4543], ["Si", 0.6667, 0.6667, 0.4543], ["Si", 0.8333, 0.0, 0.4543], ["Si", 0.6667, 0.1667, 0.4543], ["Si", 0.8333, 0.5, 0.4543], ["Si", 0.0, 0.8333, 0.4543], ["Si", 0.0, 0.3333, 0.4543], ["C", 1.0, 0.5, 0.44], ["C", 0.1667, 0.8333, 0.44], ["C", 0.0, 0.0, 0.44], ["C", 0.1667, 0.3333, 0.44], ["C", 0.3333, 0.6667, 0.44], ["C", 0.3333, 0.1667, 0.44], ["C", 0.5, 0.5, 0.44], ["C", 0.6667, 0.8333, 0.44], ["C", 0.5, 1.0, 0.44], ["C", 0.6667, 0.3333, 0.44], ["C", 0.8333, 0.6667, 0.44], ["C", 0.8333, 0.1667, 0.44], ["Si", 1.0, 0.5, 0.3967], ["Si", 0.1667, 0.8333, 0.3967], ["Si", 0.0, 0.0, 0.3967], ["Si", 0.1667, 0.3333, 0.3967], ["Si", 0.3333, 0.6667, 0.3967], ["Si", 0.3333, 0.1667, 0.3967], ["Si", 0.5, 0.5, 0.3967], ["Si", 0.6667, 0.8333, 0.3967], ["Si", 0.5, 1.0, 0.3967], ["Si", 0.6667, 0.3333, 0.3967], ["Si", 0.8333, 0.6667, 0.3967], ["Si", 0.8333, 0.1667, 0.3967], ["C", 0.1667, 0.6667, 0.3822], ["C", 0.3333, 0.0, 0.3822], ["C", 0.1667, 0.1667, 0.3822], ["C", 0.3333, 0.5, 0.3822], ["C", 0.5, 0.8333, 0.3822], ["C", 0.5, 0.3333, 0.3822], ["C", 0.6667, 0.6667, 0.3822], ["C", 0.8333, 0.0, 0.3822], ["C", 0.6667, 0.1667, 0.3822], ["C", 0.8333, 0.5, 0.3822], ["C", 0.0, 0.8333, 0.3822], ["C", 0.0, 0.3333, 0.3822], ["H", 0.1667, 0.6667, 0.3578], ["H", 0.3333, 0.0, 0.3578], ["H", 0.1667, 0.1667, 0.3578], ["H", 0.3333, 0.5, 0.3578], ["H", 0.5, 0.8333, 0.3578], ["H", 0.5, 0.3333, 0.3578], ["H", 0.6667, 0.6667, 0.3578], ["H", 0.8333, 0.0, 0.3578], ["H", 0.6667, 0.1667, 0.3578], ["H", 0.8333, 0.5, 0.3578], ["H", 0.0, 0.8333, 0.3578], ["H", 0.0, 0.3333, 0.3578], ["Si", 0.9969, 0.4959, 0.0081], ["Si", 0.1667, 0.8309, 0.9987], ["Si", 0.9949, 0.9945, 0.9973], ["Si", 0.1657, 0.3291, 0.0013], ["Si", 0.3308, 0.6604, 0.0015], ["Si", 0.3257, 0.1574, 0.9969], ["Si", 0.4957, 0.4928, 0.9989], ["Si", 0.662, 0.8285, 0.9992], ["Si", 0.498, 0.9976, 0.0002], ["Si", 0.6617, 0.3239, 0.9996], ["Si", 0.8266, 0.6592, 0.0001], ["Si", 0.8281, 0.1613, 0.9991], ["C", 0.1644, 0.6636, 0.0145], ["C", 0.3303, 0.9961, 0.0142], ["C", 0.1625, 0.1612, 0.0136], ["C", 0.3307, 0.4956, 0.0151], ["C", 0.496, 0.8289, 0.0144], ["C", 0.4957, 0.3255, 0.0132], ["C", 0.6625, 0.6619, 0.0145], ["C", 0.8304, 0.9969, 0.0135], ["C", 0.6655, 0.1628, 0.0148], ["C", 0.8287, 0.4937, 0.0144], ["C", 0.9974, 0.828, 0.0128], ["C", 0.9966, 0.3283, 0.0143], ["Si", 0.1668, 0.6672, 0.0585], ["Si", 0.3327, 0.0001, 0.0571], ["Si", 0.1664, 0.1652, 0.0569], ["Si", 0.3339, 0.4993, 0.0578], ["Si", 0.4998, 0.8325, 0.0575], ["Si", 0.4984, 0.3309, 0.0567], ["Si", 0.6657, 0.6662, 0.0572], ["Si", 0.8327, 0.9992, 0.0568], ["Si", 0.6659, 0.1654, 0.0576], ["Si", 0.8318, 0.499, 0.0585], ["Si", 0.9997, 0.8334, 0.0567], ["Si", 0.9991, 0.3317, 0.0585], ["C", 0.1667, 0.5, 0.0719], ["C", 0.3333, 0.8333, 0.0719], ["C", 0.1667, 1.0, 0.0719], ["C", 0.3333, 0.3333, 0.0719], ["C", 0.5, 0.6667, 0.0719], ["C", 0.5, 0.1667, 0.0719], ["C", 0.6667, 0.5, 0.0719], ["C", 0.8333, 0.8333, 0.0719], ["C", 0.6667, 1.0, 0.0719], ["C", 0.8333, 0.3333, 0.0719], ["C", 0.0, 0.6667, 0.0719], ["C", 0.0, 0.1667, 0.0719], ["Si", 0.1667, 0.5, 0.1152], ["Si", 0.3333, 0.8333, 0.1152], ["Si", 0.1667, 1.0, 0.1152], ["Si", 0.3333, 0.3333, 0.1152], ["Si", 0.5, 0.6667, 0.1152], ["Si", 0.5, 0.1667, 0.1152], ["Si", 0.6667, 0.5, 0.1152], ["Si", 0.8333, 0.8333, 0.1152], ["Si", 0.6667, 1.0, 0.1152], ["Si", 0.8333, 0.3333, 0.1152], ["Si", 0.0, 0.6667, 0.1152], ["Si", 0.0, 0.1667, 0.1152], ["C", 0.1667, 0.6667, 0.1297], ["C", 0.3333, 0.0, 0.1297], ["C", 0.1667, 0.1667, 0.1297], ["C", 0.3333, 0.5, 0.1297], ["C", 0.5, 0.8333, 0.1297], ["C", 0.5, 0.3333, 0.1297], ["C", 0.6667, 0.6667, 0.1297], ["C", 0.8333, 0.0, 0.1297], ["C", 0.6667, 0.1667, 0.1297], ["C", 0.8333, 0.5, 0.1297], ["C", 0.0, 0.8333, 0.1297], ["C", 0.0, 0.3333, 0.1297], ["Si", 0.1667, 0.6667, 0.1729], ["Si", 0.3333, 0.0, 0.1729], ["Si", 0.1667, 0.1667, 0.1729], ["Si", 0.3333, 0.5, 0.1729], ["Si", 0.5, 0.8333, 0.1729], ["Si", 0.5, 0.3333, 0.1729], ["Si", 0.6667, 0.6667, 0.1729], ["Si", 0.8333, 0.0, 0.1729], ["Si", 0.6667, 0.1667, 0.1729], ["Si", 0.8333, 0.5, 0.1729], ["Si", 0.0, 0.8333, 0.1729], ["Si", 0.0, 0.3333, 0.1729], ["C", 1.0, 0.5, 0.1872], ["C", 0.1667, 0.8333, 0.1872], ["C", 0.0, 0.0, 0.1872], ["C", 0.1667, 0.3333, 0.1872], ["C", 0.3333, 0.6667, 0.1872], ["C", 0.3333, 0.1667, 0.1872], ["C", 0.5, 0.5, 0.1872], ["C", 0.6667, 0.8333, 0.1872], ["C", 0.5, 1.0, 0.1872], ["C", 0.6667, 0.3333, 0.1872], ["C", 0.8333, 0.6667, 0.1872], ["C", 0.8333, 0.1667, 0.1872], ["Si", 1.0, 0.5, 0.2305], ["Si", 0.1667, 0.8333, 0.2305], ["Si", 0.0, 0.0, 0.2305], ["Si", 0.1667, 0.3333, 0.2305], ["Si", 0.3333, 0.6667, 0.2305], ["Si", 0.3333, 0.1667, 0.2305], ["Si", 0.5, 0.5, 0.2305], ["Si", 0.6667, 0.8333, 0.2305], ["Si", 0.5, 1.0, 0.2305], ["Si", 0.6667, 0.3333, 0.2305], ["Si", 0.8333, 0.6667, 0.2305], ["Si", 0.8333, 0.1667, 0.2305], ["C", 0.1667, 0.6667, 0.2449], ["C", 0.3333, 0.0, 0.2449], ["C", 0.1667, 0.1667, 0.2449], ["C", 0.3333, 0.5, 0.2449], ["C", 0.5, 0.8333, 0.2449], ["C", 0.5, 0.3333, 0.2449], ["C", 0.6667, 0.6667, 0.2449], ["C", 0.8333, 0.0, 0.2449], ["C", 0.6667, 0.1667, 0.2449], ["C", 0.8333, 0.5, 0.2449], ["C", 0.0, 0.8333, 0.2449], ["C", 0.0, 0.3333, 0.2449], ["H", 0.1667, 0.6667, 0.2694], ["H", 0.3333, 0.0, 0.2694], ["H", 0.1667, 0.1667, 0.2694], ["H", 0.3333, 0.5, 0.2694], ["H", 0.5, 0.8333, 0.2694], ["H", 0.5, 0.3333, 0.2694], ["H", 0.6667, 0.6667, 0.2694], ["H", 0.8333, 0.0, 0.2694], ["H", 0.6667, 0.1667, 0.2694], ["H", 0.8333, 0.5, 0.2694], ["H", 0.0, 0.8333, 0.2694], ["H", 0.0, 0.3333, 0.2694], ["Sc", 0.0111, 0.1865, 0.9328], ["Sc", 0.3976, 0.9187, 0.8677], ["O", 0.6559, 0.343, 0.6655], ["O", 0.5258, 0.5117, 0.773], ["Sc", 0.7297, 0.1852, 0.8066], ["O", 0.5143, 0.5259, 0.6659], ["O", 0.2412, 0.9179, 0.8384], ["O", 0.1331, 0.6492, 0.7977], ["Hf", 0.6581, 0.1443, 0.9313], ["Sc", 0.4833, 0.866, 0.7455], ["Sc", 0.6221, 0.3006, 0.8643], ["O", 0.1434, 0.02, 0.7125], ["Sc", 0.6107, 0.2699, 0.7463], ["Hf", 0.8833, 0.0208, 0.8655], ["Hf", 0.1318, 0.7218, 0.754], ["N", 0.9888, 0.9864, 0.9579], ["N", 0.5755, 0.2716, 0.7948], ["O", 0.5401, 0.0892, 0.8426], ["Sc", 0.4975, 0.3579, 0.6892], ["O", 0.2959, 0.8269, 0.722], ["O", 0.1782, 0.837, 0.6669], ["O", 0.6623, 0.826, 0.9622], ["O", 0.721, 0.8072, 0.8633], ["N", 0.2869, 0.2234, 0.798], ["Hf", 0.7475, 0.6413, 0.756], ["O", 0.5671, 0.2435, 0.9074], ["O", 0.7684, 0.0378, 0.8319], ["O", 0.6047, 0.991, 0.7831], ["O", 0.8481, 0.155, 0.8985], ["N", 0.1076, 0.1068, 0.9], ["O", 0.6695, 0.319, 0.9621], ["O", 0.9428, 0.6983, 0.8388], ["Hf", 0.9718, 0.3778, 0.8791], ["O", 0.6632, 0.4688, 0.7237], ["O", 0.0503, 0.2464, 0.8496], ["O", 0.7266, 0.7953, 0.7847], ["O", 0.8511, 0.1742, 0.6633], ["N", 0.4787, 0.4779, 0.9605], ["O", 0.2692, 0.8944, 0.9052], ["Hf", 0.2288, 0.1107, 0.7547], ["O", 0.8201, 0.3325, 0.8404], ["Sc", 0.6227, 0.7313, 0.6961], ["Hf", 0.2725, 0.5928, 0.8194], ["Hf", 0.3287, 0.5105, 0.7533], ["N", 0.0273, 0.0115, 0.7753], ["N", 0.1494, 0.5338, 0.7364], ["O", 0.0921, 0.5326, 0.8478], ["Sc", 0.8389, 0.4909, 0.692], ["N", 0.0054, 0.5044, 0.6665], ["O", 0.3377, 0.6748, 0.6639], ["O", 0.4173, 0.6794, 0.9085], ["Sc", 0.6025, 0.4308, 0.9329], ["O", 0.4163, 0.427, 0.9006], ["O", 0.5395, 0.0708, 0.7258], ["Hf", 0.8407, 0.6415, 0.8798], ["N", 0.1416, 0.3836, 0.9046], ["O", 0.4442, 0.763, 0.8469], ["O", 0.9033, 0.1779, 0.78], ["Hf", 0.9394, 0.5299, 0.8166], ["Sc", 0.8379, 0.9696, 0.7523], ["Hf", 0.0924, 0.1751, 0.6941], ["Sc", 0.3601, 0.0184, 0.6963], ["O", 0.0172, 0.0025, 0.8356], ["N", 0.2487, 0.9471, 0.7766], ["O", 0.5413, 0.9671, 0.9042], ["O", 0.6747, 0.6261, 0.9076], ["N", 0.4116, 0.7021, 0.7842], ["O", 0.833, 0.6649, 0.6652], ["Hf", 0.2348, 0.2835, 0.8758], ["N", 0.8083, 0.789, 0.7241], ["O", 0.7977, 0.3064, 0.7201], ["O", 0.1841, 0.8274, 0.9614], ["O", 0.301, 0.1323, 0.9599], ["O", 0.9317, 0.689, 0.7805], ["Hf", 0.9644, 0.3375, 0.7467], ["O", 0.4478, 0.6542, 0.7228], ["O", 0.8347, 0.1746, 0.9612], ["O", 0.1763, 0.3324, 0.6644], ["Hf", 0.4883, 0.4018, 0.8126], ["N", 0.8457, 0.466, 0.8935], ["Sc", 0.9808, 0.8248, 0.6941], ["O", 0.0016, 0.0028, 0.6641], ["Hf", 0.1759, 0.6394, 0.6917], ["O", 0.6471, 0.5032, 0.8494], ["O", 0.807, 0.6359, 0.9632], ["O", 0.4178, 0.2123, 0.725], ["Hf", 0.3835, 0.092, 0.8133], ["O", 0.3182, 0.6532, 0.9636], ["Hf", 0.0726, 0.1848, 0.8047], ["Sc", 0.8034, 0.7908, 0.9396], ["O", 0.96, 0.8102, 0.9077], ["O", 0.5099, 0.0182, 0.666], ["Hf", 0.3223, 0.4919, 0.9355], ["O", 0.1586, 0.3353, 0.9639], ["N", 0.9962, 0.6658, 0.7179], ["O", 0.1787, 0.4104, 0.792], ["O", 0.2219, 0.3014, 0.7319], ["Hf", 0.376, 0.8357, 0.9347], ["Hf", 0.524, 0.6321, 0.8765], ["Hf", 0.149, 0.9767, 0.9294], ["O", 0.4039, 0.2418, 0.8507], ["Hf", 0.6033, 0.8435, 0.8108], ["O", 0.9299, 0.1515, 0.7206], ["Hf", 0.0611, 0.8742, 0.8088], ["Sc", 0.7029, 0.0896, 0.6955], ["N", 0.5082, 0.0031, 0.9614], ["O", 0.3828, 0.4942, 0.8417], ["O", 0.8618, 0.3938, 0.779], ["O", 0.6615, 0.9191, 0.7222], ["O", 0.3419, 0.1758, 0.6657], ["O", 0.6761, 0.8648, 0.6628]]}, "definitions": "The barrier for holes is the channel's valence edge less the insulator's, and that for electrons is the insulator's conduction edge less the channel's. By our own rule, the glass's valence edge passes over one filled level for every 20 anions, which in oxides usually puts it 0.2 to 0.7 eV under the highest, and with nitrogen can put it further. Its conduction edge passes over up to as many empty levels that are spread over fewer than ten atoms.", "run_times": ["r²SCAN and HSE06 on the channel's crystal (8 atoms): 8 s on 16 vCPUs (Intel Xeon).", "melt, quench and vibrations of the glass with PET-MAD, 6 runs (105 atoms): 1,985 to 2,296 s each on 4 vCPUs (AMD EPYC).", "r²SCAN relaxation of the glass in the DFT code, 6 runs (105 atoms): 165 to 854 s each on 16 vCPUs (AMD EPYC, Intel Xeon).", "levels of the glass in the DFT code, once with HSE06 and twice with dielectric-dependent PBE0, 6 runs (105 atoms): 443 to 799 s each on 16 vCPUs (AMD EPYC, Intel Xeon).", "melt and quench of the insulator on the channel with PET-MAD, 10 runs (279 atoms): 858 to 1,292 s each on 16 vCPUs (AMD EPYC, Intel Xeon).", "r²SCAN relaxation of the stack in the DFT code, 10 runs (375 atoms): 263 to 704 s each on 16 vCPUs (AMD EPYC, Intel Xeon)."]}